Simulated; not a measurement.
{"material": "CuZn on Si(001)", "family": "metallic compounds on silicon and germanium", "design": {"semiconductor": "Si", "face": "(001)", "contact": "CuZn"}, "name": "CuZn on Si(001)", "semiconductor": "Si", "semiconductor_face": "(001)", "contact": "CuZn", "contact_structure": "relaxed from COD 9008814", "contact_space_group": "Pm-3m", "spin": "none, so any magnetic order is left out", "terminating_element": null, "segregated_element": null, "method": "Periodic cells of alternating semiconductor and contact, each with two interfaces and its own orientation of the contact, which takes the strain. The learned potential PET-MAD chose each cell's endings and arrangement. Our DFT code then relaxed all but the semiconductor's middle in r²SCAN (PAW, 480 eV). A barrier joins r²SCAN's Fermi level to the bulk's HSE06 band edges through the electrostatic potential in that middle, with spin–orbit coupling in the valence edge. It and the interface energy are means of the cell's two interfaces. The interface energy is against the bulk semiconductor and the strained contact, whose strain energy is the learned potential's, at the chemical potentials given, which are in the middle of any range that is left free, and against the pure element for any added atoms. That with no reservoir has each cell at the potentials that favour it least, of those that the two crystals allow. A relaxation has settled once its forces are under 0.12 eV/Å and the next step promises under 0.03 eV, or once they are under 0.35 eV/Å and two steps have gained under 0.03 eV.", "check_against_measurements": {"summary": "This method failed its comparison with measurements on such contacts. Against published barriers of 12 compound contacts on Si and Ge, half of them sputtered nitrides and most with one reading, it was 0.30 eV off (root mean square). The difference between two contacts was 0.36 eV off, which is worse than the 0.26 eV of predicting none, and had the right sign in only 7 of 18 pairs that differ by 0.2 eV or more. Three of the nitrides, including the worst miss, had an amorphous layer at the interface, which the calculation lacks, but it fails without them too. SiGe and interface energies are unchecked. So these values are this method's, and aren't known to be a real contact's.", "properties": {}}, "notes": ["every interface is clean and at 0 K; the search lets the outer 3 to 4 Å of each crystal mix, which for a reactive metal can take up most or all of the contact, as that may be only 11 Å thick", "the search is short and can miss the lowest arrangement, and the barriers have no image lowering or band bending", "the k-mesh is shifted to leave out the zone's centre, so states at a band's very edge aren't sampled; a negative barrier means that the Fermi level lies in the band, and its size is rough", "VASP supplied the band edges' small steps from the k-mesh to the true extrema, and the spin–orbit shift"], "electron_barrier_eV": 0.48, "hole_barrier_eV": 0.64, "hse06_band_gap_eV": 1.12, "interface_energy_J_per_m2": 0.96, "interface_energy_with_no_reservoir_J_per_m2": 1.02, "values_are": "means over the cells", "cells_without_a_result": 0, "barrier_standard_error_eV": 0.08, "barrier_standard_error_is": "from these cells' scatter", "chemical_potentials_against_the_elements_eV": {"Si": 0.0, "Cu": -0.11, "Zn": -0.11}, "cells": [{"contact_face": "(100)", "contact_strains_percent": [-6.8, -6.8], "area_angstrom2": 59.2, "formula": "Cu42Si68Zn32", "electron_barrier_eV": 0.32, "hole_barrier_eV": 0.79, "interface_energy_J_per_m2": 0.81, "k_mesh": [4, 4, 1], "largest_force_eV_per_angstrom": 0.023, "relaxation_settled": true, "thickest_mixed_layer_angstrom": 0.0, "contact_atoms": 74, "contact_atoms_over_3.6_angstrom_from_the_semiconductors": 48, "structure_from_the_learned_potential": {"lattice_angstrom": [[7.693, 0.0, 0.0], [0.0, 7.693, 0.0], [-0.002, -3.857, 38.075]], "species": ["Cu", "Cu", "Cu", "Cu", "Cu", "Cu", "Cu", "Cu", "Zn", "Zn", "Zn", "Zn", "Zn", "Zn", "Zn", "Zn", "Cu", "Cu", "Cu", "Cu", "Cu", "Cu", "Cu", "Cu", "Cu", "Si", "Si", "Si", "Si", "Si", "Si", "Si", "Si", "Si", "Si", "Si", "Si", "Si", "Si", "Si", "Si", "Si", "Si", "Si", "Si", "Si", "Si", "Si", "Si", "Si", "Si", "Si", "Si", "Si", "Si", "Si", "Si", "Si", "Si", "Si", "Si", "Si", "Si", "Si", "Si", "Si", "Si", "Si", "Si", "Si", "Si", "Si", "Si", "Si", "Si", "Si", "Si", "Si", "Si", "Si", "Si", "Si", "Si", "Si", "Si", "Si", "Si", "Si", "Si", "Si", "Si", "Si", "Si", "Cu", "Cu", "Cu", "Cu", "Cu", "Cu", "Cu", "Cu", "Cu", "Zn", "Zn", "Zn", "Zn", "Zn", "Zn", "Zn", "Zn", "Cu", "Cu", "Cu", "Cu", "Cu", "Cu", "Cu", "Cu", "Zn", "Zn", "Zn", "Zn", "Zn", "Zn", "Zn", "Zn", "Cu", "Cu", "Cu", "Cu", "Cu", "Cu", "Cu", "Cu", "Zn", "Zn", "Zn", "Zn", "Zn", "Zn", "Zn", "Zn"], "cartesian_positions_angstrom": [[3.847, 5.78, -16.476], [7.698, 5.777, -16.423], [7.698, 1.931, -16.361], [1.9, 3.838, -16.338], [5.799, 3.841, -16.351], [1.901, 0.023, -16.35], [5.798, 0.022, -16.343], [3.844, 1.93, -16.28], [3.851, 3.951, -14.758], [1.921, 5.779, -14.745], [3.848, 7.607, -14.754], [5.775, 5.776, -14.746], [7.697, 7.691, -14.659], [7.694, 3.862, -14.658], [5.892, 1.932, -14.64], [1.802, 1.928, -14.632], [3.85, 1.935, -13.304], [5.736, 4.007, -13.035], [5.738, 7.548, -13.037], [1.963, 7.544, -13.032], [1.964, 4.009, -13.036], [7.695, 5.778, -12.957], [3.852, 5.778, -12.899], [1.809, 1.931, -11.827], [5.884, 1.931, -11.821], [7.697, 3.749, -11.692], [7.696, 0.11, -11.687], [3.853, 0.11, -11.598], [3.852, 3.751, -11.598], [7.699, 5.775, -10.333], [3.853, 5.777, -10.284], [7.696, 1.931, -10.135], [3.849, 1.93, -10.081], [5.789, 5.774, -8.93], [1.914, 5.773, -8.931], [5.782, 1.928, -8.756], [1.917, 1.927, -8.755], [5.779, 3.897, -7.484], [1.919, 3.896, -7.484], [5.779, 7.65, -7.485], [1.919, 7.649, -7.485], [3.848, 3.856, -6.126], [3.848, -0.008, -6.127], [0.002, 3.858, -6.118], [0.002, -0.01, -6.118], [3.846, 5.77, -4.76], [3.846, 1.923, -4.76], [0.0, 5.77, -4.76], [0.0, 1.923, -4.76], [5.77, 1.923, -3.4], [5.77, 5.77, -3.4], [1.923, 1.923, -3.4], [1.923, 5.77, -3.4], [5.77, 3.846, -2.04], [5.77, 7.693, -2.04], [1.923, 3.846, -2.04], [1.923, 7.693, -2.04], [0.0, 0.0, -0.68], [0.0, 3.846, -0.68], [3.846, 0.0, -0.68], [3.846, 3.846, -0.68], [0.0, 1.923, 0.68], [0.0, 5.77, 0.68], [3.846, 1.923, 0.68], [3.846, 5.77, 0.68], [1.923, 5.77, 2.04], [1.923, 1.923, 2.04], [5.77, 5.77, 2.04], [5.77, 1.923, 2.04], [1.923, 7.693, 3.4], [1.923, 3.846, 3.4], [5.77, 7.693, 3.4], [5.77, 3.846, 3.4], [3.846, 3.846, 4.76], [3.846, 0.0, 4.76], [0.0, 3.846, 4.76], [0.0, 0.0, 4.76], [3.801, 5.766, 6.122], [3.801, 1.926, 6.122], [7.735, 5.765, 6.122], [7.735, 1.926, 6.122], [5.768, 1.927, 7.393], [5.768, 5.758, 7.394], [1.921, 1.931, 7.564], [1.921, 5.751, 7.563], [5.768, -0.003, 8.719], [5.768, 3.842, 8.77], [1.918, 7.686, 8.918], [1.922, 3.84, 8.967], [3.942, 7.688, 10.228], [7.59, -0.005, 10.235], [3.947, 3.841, 10.323], [7.589, 3.843, 10.323], [5.773, 5.656, 10.449], [5.771, 2.029, 10.452], [1.922, 7.688, 11.535], [1.922, 3.844, 11.589], [3.695, 5.802, 11.665], [3.694, 1.881, 11.667], [0.153, 1.883, 11.667], [0.151, 5.8, 11.672], [5.764, 7.685, 11.936], [5.769, 2.041, 13.262], [5.766, 5.641, 13.267], [3.834, 3.843, 13.286], [0.008, 3.841, 13.288], [1.924, 5.762, 13.377], [0.091, 7.69, 13.384], [1.92, 1.923, 13.376], [3.748, 7.686, 13.386], [5.769, 0.0, 14.911], [7.676, 1.945, 14.98], [7.678, 5.74, 14.973], [3.862, 1.946, 14.968], [3.86, 5.738, 14.981], [5.769, 3.84, 14.994], [1.923, 3.84, 15.054], [1.921, 7.692, 15.106], [7.677, 3.841, 16.693], [5.762, 1.909, 16.667], [7.652, 7.691, 16.663], [5.771, 5.778, 16.652], [3.86, 3.832, 16.692], [1.929, 1.931, 16.687], [3.885, 7.7, 16.659], [1.92, 5.754, 16.674], [5.764, 3.851, 18.353], [3.853, 1.913, 18.397], [5.763, 7.682, 18.366], [3.853, 5.773, 18.34], [1.928, 3.849, 18.345], [7.686, 1.913, 18.361], [1.929, 7.682, 18.31], [7.685, 5.771, 18.354], [7.694, 3.858, 20.013], [5.782, 1.923, 20.032], [7.704, 7.675, 20.014], [5.758, 5.765, 20.055], [3.844, 3.884, 20.042], [1.912, 1.914, 20.019], [3.836, 7.65, 20.047], [1.934, 5.773, 20.039]]}, "structure_relaxed_in_r2scan": {"lattice_angstrom": [[7.693, 0.0, 0.0], [0.0, 7.693, 0.0], [-0.006, -3.858, 38.152]], "species": ["Cu", "Cu", "Cu", "Cu", "Cu", "Cu", "Cu", "Cu", "Zn", "Zn", "Zn", "Zn", "Zn", "Zn", "Zn", "Zn", "Cu", "Cu", "Cu", "Cu", "Cu", "Cu", "Cu", "Cu", "Cu", "Si", "Si", "Si", "Si", "Si", "Si", "Si", "Si", "Si", "Si", "Si", "Si", "Si", "Si", "Si", "Si", "Si", "Si", "Si", "Si", "Si", "Si", "Si", "Si", "Si", "Si", "Si", "Si", "Si", "Si", "Si", "Si", "Si", "Si", "Si", "Si", "Si", "Si", "Si", "Si", "Si", "Si", "Si", "Si", "Si", "Si", "Si", "Si", "Si", "Si", "Si", "Si", "Si", "Si", "Si", "Si", "Si", "Si", "Si", "Si", "Si", "Si", "Si", "Si", "Si", "Si", "Si", "Si", "Cu", "Cu", "Cu", "Cu", "Cu", "Cu", "Cu", "Cu", "Cu", "Zn", "Zn", "Zn", "Zn", "Zn", "Zn", "Zn", "Zn", "Cu", "Cu", "Cu", "Cu", "Cu", "Cu", "Cu", "Cu", "Zn", "Zn", "Zn", "Zn", "Zn", "Zn", "Zn", "Zn", "Cu", "Cu", "Cu", "Cu", "Cu", "Cu", "Cu", "Cu", "Zn", "Zn", "Zn", "Zn", "Zn", "Zn", "Zn", "Zn"], "cartesian_positions_angstrom": [[3.841, 5.777, -16.502], [7.708, 5.776, -16.454], [7.704, 1.93, -16.372], [1.902, 3.834, -16.367], [5.801, 3.837, -16.397], [1.902, 0.024, -16.382], [5.799, 0.024, -16.388], [3.836, 1.93, -16.296], [3.862, 3.953, -14.799], [1.922, 5.78, -14.762], [3.855, 7.6, -14.8], [5.78, 5.776, -14.774], [7.691, 7.678, -14.686], [7.686, 3.873, -14.683], [5.896, 1.93, -14.664], [1.794, 1.925, -14.638], [3.855, 1.93, -13.338], [5.735, 4.023, -13.016], [5.734, 7.53, -13.021], [1.965, 7.528, -13.019], [1.967, 4.023, -13.027], [7.698, 5.775, -12.975], [3.851, 5.775, -12.927], [1.825, 1.932, -11.846], [5.879, 1.929, -11.844], [7.698, 3.735, -11.699], [7.696, 0.119, -11.696], [3.851, 0.115, -11.609], [3.852, 3.739, -11.612], [7.695, 5.772, -10.346], [3.846, 5.773, -10.287], [7.7, 1.926, -10.149], [3.845, 1.927, -10.084], [5.789, 5.771, -8.939], [1.906, 5.772, -8.937], [5.788, 1.926, -8.755], [1.91, 1.924, -8.746], [5.777, 3.896, -7.488], [1.918, 3.897, -7.485], [5.777, 7.647, -7.49], [1.918, 7.645, -7.485], [3.848, 3.86, -6.127], [3.848, -0.013, -6.128], [0.0, 3.86, -6.119], [0.0, -0.013, -6.119], [3.846, 5.77, -4.76], [3.846, 1.923, -4.76], [0.0, 5.77, -4.76], [0.0, 1.923, -4.76], [5.77, 1.923, -3.4], [5.77, 5.77, -3.4], [1.923, 1.923, -3.4], [1.923, 5.77, -3.4], [5.77, 3.846, -2.04], [5.77, 7.693, -2.04], [1.923, 3.846, -2.04], [1.923, 7.693, -2.04], [0.0, 0.0, -0.68], [0.0, 3.846, -0.68], [3.846, 0.0, -0.68], [3.846, 3.846, -0.68], [0.0, 1.923, 0.68], [0.0, 5.77, 0.68], [3.846, 1.923, 0.68], [3.846, 5.77, 0.68], [1.923, 5.77, 2.04], [1.923, 1.923, 2.04], [5.77, 5.77, 2.04], [5.77, 1.923, 2.04], [1.923, 7.693, 3.4], [1.923, 3.846, 3.4], [5.77, 7.693, 3.4], [5.77, 3.846, 3.4], [3.846, 3.846, 4.76], [3.846, 0.0, 4.76], [0.0, 3.846, 4.76], [0.0, 0.0, 4.76], [3.802, 5.765, 6.123], [3.801, 1.928, 6.121], [7.736, 5.765, 6.124], [7.739, 1.928, 6.12], [5.771, 1.935, 7.383], [5.768, 5.753, 7.391], [1.923, 1.939, 7.566], [1.924, 5.752, 7.568], [5.769, 0.002, 8.719], [5.77, 3.839, 8.781], [1.922, 7.694, 8.915], [1.923, 3.845, 8.973], [3.954, 7.687, 10.241], [7.584, -0.005, 10.239], [3.96, 3.841, 10.327], [7.578, 3.843, 10.324], [5.769, 5.662, 10.468], [5.766, 2.019, 10.471], [1.922, 7.688, 11.554], [1.922, 3.84, 11.599], [3.674, 5.803, 11.64], [3.674, 1.88, 11.65], [0.169, 1.882, 11.645], [0.169, 5.805, 11.646], [5.768, 7.685, 11.962], [5.773, 2.054, 13.256], [5.768, 5.641, 13.281], [3.826, 3.853, 13.301], [0.019, 3.848, 13.304], [1.922, 5.759, 13.395], [0.098, 7.684, 13.419], [1.918, 1.924, 13.383], [3.745, 7.677, 13.417], [5.768, 0.01, 14.909], [7.674, 1.945, 14.996], [7.674, 5.74, 15.001], [3.866, 1.945, 14.98], [3.862, 5.737, 15.01], [5.768, 3.835, 14.988], [1.923, 3.831, 15.067], [1.922, 7.698, 15.116], [7.672, 3.835, 16.716], [5.763, 1.912, 16.684], [7.646, 7.694, 16.683], [5.77, 5.777, 16.664], [3.865, 3.824, 16.715], [1.93, 1.929, 16.701], [3.889, 7.705, 16.682], [1.919, 5.755, 16.675], [5.764, 3.851, 18.39], [3.857, 1.914, 18.438], [5.763, 7.68, 18.396], [3.853, 5.771, 18.36], [1.928, 3.853, 18.358], [7.681, 1.912, 18.398], [1.926, 7.677, 18.318], [7.683, 5.77, 18.366], [7.699, 3.862, 20.043], [5.778, 1.922, 20.083], [7.709, 7.668, 20.044], [5.757, 5.763, 20.095], [3.839, 3.887, 20.074], [1.912, 1.91, 20.057], [3.829, 7.645, 20.076], [1.928, 5.771, 20.075]]}}, {"contact_face": "(110)", "contact_strains_percent": [4.2, -1.8], "area_angstrom2": 74.0, "formula": "Cu43Si90Zn42", "electron_barrier_eV": 0.64, "hole_barrier_eV": 0.48, "interface_energy_J_per_m2": 0.97, "k_mesh": [4, 4, 1], "largest_force_eV_per_angstrom": 0.037, "relaxation_settled": true, "thickest_mixed_layer_angstrom": 0.0, "contact_atoms": 85, "contact_atoms_over_3.6_angstrom_from_the_semiconductors": 60, "structure_from_the_learned_potential": {"lattice_angstrom": [[3.846, 7.693, 0.0], [-7.693, 3.846, 0.0], [2.539, 1.386, 39.396]], "species": ["Zn", "Zn", "Cu", "Zn", "Zn", "Zn", "Cu", "Cu", "Cu", "Cu", "Zn", "Cu", "Zn", "Cu", "Cu", "Cu", "Cu", "Zn", "Zn", "Zn", "Zn", "Cu", "Zn", "Cu", "Si", "Si", "Si", "Si", "Si", "Si", "Si", "Si", "Si", "Si", "Si", "Si", "Si", "Si", "Si", "Si", "Si", "Si", "Si", "Si", "Si", "Si", "Si", "Si", "Si", "Si", "Si", "Si", "Si", "Si", "Si", "Si", "Si", "Si", "Si", "Si", "Si", "Si", "Si", "Si", "Si", "Si", "Si", "Si", "Si", "Si", "Si", "Si", "Si", "Si", "Si", "Si", "Si", "Si", "Si", "Si", "Si", "Si", "Si", "Si", "Si", "Si", "Si", "Si", "Si", "Si", "Si", "Si", "Si", "Si", "Si", "Si", "Si", "Si", "Si", "Si", "Si", "Si", "Si", "Si", "Si", "Si", "Si", "Si", "Si", "Si", "Si", "Si", "Si", "Si", "Cu", "Cu", "Zn", "Zn", "Zn", "Zn", "Zn", "Cu", "Cu", "Cu", "Cu", "Zn", "Cu", "Cu", "Zn", "Cu", "Cu", "Cu", "Cu", "Zn", "Cu", "Zn", "Zn", "Zn", "Zn", "Cu", "Zn", "Cu", "Zn", "Cu", "Zn", "Cu", "Zn", "Cu", "Zn", "Cu", "Zn", "Cu", "Zn", "Cu", "Zn", "Cu", "Zn", "Cu", "Zn", "Cu", "Zn", "Cu", "Zn", "Cu", "Zn", "Cu", "Zn", "Cu", "Zn", "Cu", "Zn", "Cu", "Zn", "Cu", "Zn"], "cartesian_positions_angstrom": [[-2.915, 3.535, -15.652], [-1.087, 7.324, -15.626], [-5.868, 7.287, -15.555], [-3.623, 8.659, -15.508], [-0.4, 2.18, -15.504], [-5.57, 4.748, -15.539], [-3.418, 6.084, -15.565], [-3.929, 11.17, -15.53], [-0.624, 4.725, -15.567], [1.153, 8.612, -15.526], [1.594, 6.038, -15.397], [-1.33, 9.86, -15.473], [-1.904, 5.674, -13.649], [-4.07, 4.385, -13.592], [0.266, 6.977, -13.534], [-2.164, 8.194, -13.499], [-1.581, 3.185, -13.513], [2.426, 8.226, -13.462], [-6.196, 3.075, -13.428], [-4.555, 6.95, -13.435], [0.78, 4.35, -13.425], [-6.724, 5.557, -13.383], [0.07, 9.536, -13.365], [-4.644, 9.544, -13.238], [-7.645, 3.87, -11.65], [-0.734, 7.723, -11.516], [-3.094, 3.805, -11.532], [-3.256, 7.755, -11.444], [-0.603, 3.798, -11.422], [-3.72, 5.755, -10.248], [-0.12, 5.788, -10.235], [0.006, 9.62, -10.23], [-3.804, 9.684, -10.223], [-0.026, 1.88, -10.2], [-5.725, 5.781, -8.943], [1.896, 5.777, -8.948], [-1.901, 9.714, -8.829], [-1.938, 1.828, -8.827], [-1.925, 5.776, -8.74], [-5.768, 7.7, -7.555], [-5.754, 3.918, -7.478], [1.916, 7.632, -7.472], [-1.93, 3.795, -7.473], [-1.914, 7.75, -7.469], [0.001, 7.69, -6.11], [-3.843, 3.849, -6.11], [-3.86, 7.707, -6.14], [-7.687, 3.846, -6.125], [0.015, 3.836, -6.141], [0.0, 9.616, -4.76], [-3.846, 5.77, -4.76], [-3.846, 9.616, -4.76], [0.0, 1.923, -4.76], [0.0, 5.77, -4.76], [1.923, 5.77, -3.4], [-1.923, 1.923, -3.4], [-1.923, 5.77, -3.4], [-1.923, 9.616, -3.4], [-5.77, 5.77, -3.4], [1.923, 7.693, -2.04], [-1.923, 3.846, -2.04], [-1.923, 7.693, -2.04], [-5.77, 3.846, -2.04], [-5.77, 7.693, -2.04], [-3.846, 7.693, -0.68], [-7.693, 3.846, -0.68], [0.0, 3.846, -0.68], [0.0, 7.693, -0.68], [-3.846, 3.846, -0.68], [-3.846, 9.616, 0.68], [0.0, 1.923, 0.68], [0.0, 5.77, 0.68], [0.0, 9.616, 0.68], [-3.846, 5.77, 0.68], [-1.923, 5.77, 2.04], [-1.923, 9.616, 2.04], [-5.77, 5.77, 2.04], [1.923, 5.77, 2.04], [-1.923, 1.923, 2.04], [-1.923, 7.693, 3.4], [-5.77, 3.846, 3.4], [-5.77, 7.693, 3.4], [1.923, 7.693, 3.4], [-1.923, 3.846, 3.4], [0.0, 3.846, 4.76], [0.0, 7.693, 4.76], [-3.846, 3.846, 4.76], [-3.846, 7.693, 4.76], [-3.846, 11.539, 4.76], [0.007, 5.754, 6.133], [0.001, 9.613, 6.104], [-3.843, 5.779, 6.11], [-3.86, 9.624, 6.137], [-0.006, 1.924, 6.126], [-1.907, 9.663, 7.461], [-1.929, 5.722, 7.476], [-5.76, 5.84, 7.466], [-1.943, 1.858, 7.478], [1.914, 5.742, 7.535], [-1.914, 7.7, 8.755], [-5.75, 3.938, 8.796], [-1.963, 3.757, 8.832], [-5.747, 7.688, 8.948], [1.882, 7.664, 8.911], [-0.054, 3.774, 10.211], [-7.658, 3.853, 10.157], [-3.882, 3.852, 10.234], [-3.732, 7.671, 10.235], [-0.111, 7.652, 10.27], [-3.296, 9.648, 11.44], [-0.642, 5.659, 11.482], [-3.183, 5.745, 11.534], [-0.835, 9.718, 11.579], [-0.152, 1.866, 11.589], [1.405, 8.843, 11.711], [0.634, 4.232, 13.271], [-4.085, 4.121, 13.419], [0.63, 6.786, 13.401], [-4.726, 9.234, 13.442], [-1.554, 2.837, 13.492], [-6.419, 5.466, 13.504], [2.854, 8.003, 13.558], [-2.411, 10.442, 13.551], [-1.786, 5.411, 13.534], [-4.202, 6.628, 13.541], [-2.06, 7.939, 13.667], [0.049, 9.306, 13.729], [-2.729, 3.611, 15.511], [-5.629, 7.471, 15.394], [-0.609, 7.419, 15.59], [-5.187, 4.92, 15.592], [-0.106, 2.314, 15.587], [1.847, 6.194, 15.575], [-0.407, 4.863, 15.558], [-3.414, 8.741, 15.596], [-3.582, 11.324, 15.616], [1.55, 8.764, 15.633], [-2.912, 6.198, 15.67], [-1.139, 10.027, 15.724], [-3.46, 2.003, 17.701], [-1.248, 3.28, 17.639], [-1.447, 5.857, 17.665], [0.744, 7.126, 17.683], [-6.031, 3.342, 17.709], [-3.768, 4.556, 17.655], [-4.178, 7.177, 17.59], [-1.893, 8.364, 17.641], [-0.878, 0.747, 17.691], [-6.365, 5.854, 17.653], [1.052, 4.571, 17.59], [-4.43, 9.716, 17.677], [-0.749, 7.417, 19.717], [-2.338, 1.019, 19.768], [-2.682, 3.565, 19.73], [-0.412, 4.858, 19.725], [-3.333, 8.682, 19.702], [-4.936, 2.316, 19.737], [-5.236, 4.854, 19.734], [-2.996, 6.163, 19.667], [1.802, 6.119, 19.731], [-7.478, 3.593, 19.754], [-0.129, 2.283, 19.736], [-5.56, 7.427, 19.693], [-1.574, 5.89, 21.75], [0.682, 7.097, 21.804], [-3.494, 2.033, 21.78], [-1.24, 3.267, 21.798], [-4.1, 7.129, 21.774], [-1.887, 8.427, 21.76], [-6.034, 3.329, 21.831], [-3.781, 4.545, 21.807], [1.088, 4.555, 21.76], [-4.396, 9.679, 21.772], [-0.849, 0.696, 21.842], [-6.356, 5.85, 21.799]]}, "structure_relaxed_in_r2scan": {"lattice_angstrom": [[3.846, 7.693, 0.0], [-7.693, 3.846, 0.0], [2.518, 1.376, 39.395]], "species": ["Zn", "Zn", "Cu", "Zn", "Zn", "Zn", "Cu", "Cu", "Cu", "Cu", "Zn", "Cu", "Zn", "Cu", "Cu", "Cu", "Cu", "Zn", "Zn", "Zn", "Zn", "Cu", "Zn", "Cu", "Si", "Si", "Si", "Si", "Si", "Si", "Si", "Si", "Si", "Si", "Si", "Si", "Si", "Si", "Si", "Si", "Si", "Si", "Si", "Si", "Si", "Si", "Si", "Si", "Si", "Si", "Si", "Si", "Si", "Si", "Si", "Si", "Si", "Si", "Si", "Si", "Si", "Si", "Si", "Si", "Si", "Si", "Si", "Si", "Si", "Si", "Si", "Si", "Si", "Si", "Si", "Si", "Si", "Si", "Si", "Si", "Si", "Si", "Si", "Si", "Si", "Si", "Si", "Si", "Si", "Si", "Si", "Si", "Si", "Si", "Si", "Si", "Si", "Si", "Si", "Si", "Si", "Si", "Si", "Si", "Si", "Si", "Si", "Si", "Si", "Si", "Si", "Si", "Si", "Si", "Cu", "Cu", "Zn", "Zn", "Zn", "Zn", "Zn", "Cu", "Cu", "Cu", "Cu", "Zn", "Cu", "Cu", "Zn", "Cu", "Cu", "Cu", "Cu", "Zn", "Cu", "Zn", "Zn", "Zn", "Zn", "Cu", "Zn", "Cu", "Zn", "Cu", "Zn", "Cu", "Zn", "Cu", "Zn", "Cu", "Zn", "Cu", "Zn", "Cu", "Zn", "Cu", "Zn", "Cu", "Zn", "Cu", "Zn", "Cu", "Zn", "Cu", "Zn", "Cu", "Zn", "Cu", "Zn", "Cu", "Zn", "Cu", "Zn", "Cu", "Zn"], "cartesian_positions_angstrom": [[-2.907, 3.536, -15.647], [-1.092, 7.337, -15.639], [-5.862, 7.303, -15.549], [-3.599, 8.666, -15.508], [-0.388, 2.195, -15.507], [-5.55, 4.758, -15.54], [-3.402, 6.081, -15.565], [-3.913, 11.18, -15.539], [-0.632, 4.747, -15.577], [1.162, 8.618, -15.539], [1.6, 6.051, -15.399], [-1.331, 9.881, -15.49], [-1.901, 5.664, -13.66], [-4.07, 4.393, -13.572], [0.25, 6.974, -13.534], [-2.154, 8.192, -13.468], [-1.587, 3.17, -13.49], [2.417, 8.223, -13.47], [-6.183, 3.066, -13.426], [-4.527, 6.95, -13.462], [0.743, 4.338, -13.446], [-6.708, 5.551, -13.411], [0.069, 9.53, -13.402], [-4.651, 9.533, -13.271], [-7.646, 3.861, -11.654], [-0.749, 7.72, -11.499], [-3.087, 3.799, -11.512], [-3.275, 7.762, -11.427], [-0.584, 3.791, -11.411], [-3.722, 5.752, -10.237], [-0.136, 5.785, -10.221], [0.004, 9.614, -10.223], [-3.822, 9.69, -10.204], [-0.025, 1.866, -10.187], [-5.724, 5.77, -8.927], [1.879, 5.776, -8.93], [-1.906, 9.714, -8.824], [-1.941, 1.82, -8.817], [-1.931, 5.772, -8.724], [-5.768, 7.696, -7.551], [-5.753, 3.908, -7.467], [1.906, 7.629, -7.461], [-1.929, 3.79, -7.469], [-1.924, 7.75, -7.469], [-0.009, 7.692, -6.106], [-3.84, 3.846, -6.106], [-3.863, 7.709, -6.136], [-7.692, 3.846, -6.122], [0.015, 3.833, -6.139], [0.0, 9.616, -4.76], [-3.846, 5.77, -4.76], [-3.846, 9.616, -4.76], [0.0, 1.923, -4.76], [0.0, 5.77, -4.76], [1.923, 5.77, -3.4], [-1.923, 1.923, -3.4], [-1.923, 5.77, -3.4], [-1.923, 9.616, -3.4], [-5.77, 5.77, -3.4], [1.923, 7.693, -2.04], [-1.923, 3.846, -2.04], [-1.923, 7.693, -2.04], [-5.77, 3.846, -2.04], [-5.77, 7.693, -2.04], [-3.846, 7.693, -0.68], [-7.693, 3.846, -0.68], [0.0, 3.846, -0.68], [0.0, 7.693, -0.68], [-3.846, 3.846, -0.68], [-3.846, 9.616, 0.68], [0.0, 1.923, 0.68], [0.0, 5.77, 0.68], [0.0, 9.616, 0.68], [-3.846, 5.77, 0.68], [-1.923, 5.77, 2.04], [-1.923, 9.616, 2.04], [-5.77, 5.77, 2.04], [1.923, 5.77, 2.04], [-1.923, 1.923, 2.04], [-1.923, 7.693, 3.4], [-5.77, 3.846, 3.4], [-5.77, 7.693, 3.4], [1.923, 7.693, 3.4], [-1.923, 3.846, 3.4], [0.0, 3.846, 4.76], [0.0, 7.693, 4.76], [-3.846, 3.846, 4.76], [-3.846, 7.693, 4.76], [-3.846, 11.539, 4.76], [0.008, 5.752, 6.13], [0.002, 9.613, 6.101], [-3.838, 5.777, 6.109], [-3.853, 9.624, 6.133], [-0.005, 1.924, 6.124], [-1.904, 9.664, 7.46], [-1.924, 5.722, 7.477], [-5.756, 5.838, 7.46], [-1.943, 1.862, 7.475], [1.921, 5.744, 7.523], [-1.91, 7.703, 8.745], [-5.738, 3.938, 8.787], [-1.954, 3.759, 8.829], [-5.736, 7.693, 8.932], [1.889, 7.659, 8.897], [-0.041, 3.776, 10.202], [-7.65, 3.868, 10.143], [-3.869, 3.863, 10.233], [-3.723, 7.678, 10.228], [-0.101, 7.656, 10.258], [-3.285, 9.663, 11.428], [-0.619, 5.671, 11.474], [-3.151, 5.755, 11.522], [-0.825, 9.718, 11.555], [-0.144, 1.873, 11.583], [1.421, 8.855, 11.732], [0.631, 4.249, 13.307], [-4.078, 4.126, 13.452], [0.619, 6.809, 13.454], [-4.702, 9.246, 13.454], [-1.553, 2.844, 13.504], [-6.428, 5.471, 13.517], [2.852, 7.999, 13.579], [-2.419, 10.471, 13.545], [-1.783, 5.423, 13.51], [-4.19, 6.629, 13.541], [-2.07, 7.952, 13.701], [0.033, 9.319, 13.731], [-2.718, 3.618, 15.523], [-5.631, 7.482, 15.38], [-0.608, 7.441, 15.608], [-5.176, 4.948, 15.594], [-0.116, 2.338, 15.594], [1.86, 6.193, 15.593], [-0.422, 4.88, 15.574], [-3.412, 8.755, 15.618], [-3.583, 11.346, 15.639], [1.55, 8.774, 15.625], [-2.897, 6.207, 15.678], [-1.15, 10.049, 15.729], [-3.474, 1.969, 17.713], [-1.277, 3.274, 17.631], [-1.465, 5.844, 17.693], [0.733, 7.106, 17.68], [-6.043, 3.324, 17.72], [-3.788, 4.542, 17.645], [-4.202, 7.171, 17.57], [-1.902, 8.348, 17.651], [-0.923, 0.742, 17.701], [-6.372, 5.818, 17.663], [1.047, 4.539, 17.596], [-4.439, 9.71, 17.688], [-0.748, 7.44, 19.731], [-2.338, 1.032, 19.79], [-2.675, 3.59, 19.724], [-0.403, 4.88, 19.724], [-3.337, 8.7, 19.709], [-4.943, 2.329, 19.734], [-5.23, 4.857, 19.767], [-3.002, 6.188, 19.652], [1.816, 6.151, 19.748], [-7.478, 3.621, 19.749], [-0.137, 2.325, 19.706], [-5.541, 7.435, 19.702], [-1.597, 5.865, 21.742], [0.653, 7.084, 21.812], [-3.523, 2.018, 21.757], [-1.26, 3.239, 21.806], [-4.108, 7.096, 21.779], [-1.907, 8.406, 21.779], [-6.054, 3.307, 21.84], [-3.785, 4.525, 21.805], [1.06, 4.534, 21.755], [-4.415, 9.652, 21.783], [-0.87, 0.665, 21.842], [-6.394, 5.836, 21.79]]}}, {"contact_face": "(100)", "contact_strains_percent": [-1.8, -1.8], "area_angstrom2": 74.0, "formula": "Cu42Si83Zn46", "electron_barrier_eV": 0.59, "hole_barrier_eV": 0.53, "interface_energy_J_per_m2": 1.16, "k_mesh": [4, 4, 1], "largest_force_eV_per_angstrom": 0.072, "relaxation_settled": true, "thickest_mixed_layer_angstrom": 0.4, "contact_atoms": 88, "contact_atoms_over_3.6_angstrom_from_the_semiconductors": 64, "structure_from_the_learned_potential": {"lattice_angstrom": [[3.846, 7.693, 0.0], [-7.693, 3.846, 0.0], [-1.615, 1.582, 37.983]], "species": ["Zn", "Zn", "Zn", "Zn", "Zn", "Zn", "Zn", "Zn", "Zn", "Cu", "Cu", "Cu", "Cu", "Cu", "Cu", "Cu", "Cu", "Cu", "Zn", "Zn", "Zn", "Zn", "Zn", "Zn", "Zn", "Zn", "Zn", "Cu", "Si", "Si", "Si", "Si", "Si", "Si", "Si", "Si", "Si", "Si", "Si", "Si", "Si", "Si", "Si", "Si", "Si", "Si", "Si", "Si", "Si", "Si", "Si", "Si", "Si", "Si", "Si", "Si", "Si", "Si", "Si", "Si", "Si", "Si", "Si", "Si", "Si", "Si", "Si", "Si", "Si", "Si", "Si", "Si", "Si", "Si", "Si", "Si", "Si", "Si", "Si", "Si", "Si", "Si", "Si", "Si", "Si", "Si", "Si", "Si", "Si", "Si", "Si", "Si", "Si", "Si", "Si", "Si", "Si", "Si", "Si", "Si", "Si", "Si", "Si", "Si", "Si", "Si", "Si", "Si", "Cu", "Si", "Si", "Si", "Zn", "Cu", "Cu", "Cu", "Cu", "Zn", "Zn", "Zn", "Zn", "Zn", "Zn", "Zn", "Zn", "Zn", "Cu", "Cu", "Cu", "Cu", "Cu", "Cu", "Cu", "Cu", "Cu", "Zn", "Zn", "Zn", "Zn", "Zn", "Zn", "Zn", "Zn", "Zn", "Cu", "Cu", "Cu", "Cu", "Cu", "Cu", "Cu", "Cu", "Cu", "Zn", "Zn", "Zn", "Zn", "Zn", "Zn", "Zn", "Zn", "Zn", "Cu", "Cu", "Cu", "Cu", "Cu", "Cu", "Cu", "Cu", "Cu"], "cartesian_positions_angstrom": [[-1.829, 4.952, -16.782], [-4.321, 6.323, -16.749], [2.121, 6.271, -16.611], [0.871, 3.7, -16.702], [-3.206, 2.427, -16.662], [-0.432, 0.946, -16.602], [-0.579, 7.607, -16.615], [-3.005, 8.759, -16.622], [-5.648, 3.576, -16.62], [-1.109, 3.011, -15.361], [1.35, 8.233, -15.22], [-3.748, 4.424, -15.236], [0.069, 5.59, -15.215], [-6.176, 5.61, -15.172], [-4.972, 8.208, -15.107], [-3.599, 10.55, -15.009], [-2.42, 6.767, -15.109], [-1.173, 9.446, -14.891], [-0.429, 1.1, -13.75], [0.631, 3.649, -13.736], [-2.776, 2.484, -13.72], [1.975, 6.337, -13.689], [-0.55, 7.314, -13.561], [-4.356, 6.259, -13.57], [-1.822, 4.858, -13.556], [-5.65, 3.84, -13.444], [-3.088, 8.621, -13.385], [-0.878, 9.446, -12.38], [-3.711, 3.892, -11.798], [3.084, 7.76, -11.556], [-4.556, 7.674, -11.468], [0.631, 7.672, -11.429], [0.687, 3.85, -11.405], [-3.886, 5.731, -10.27], [-3.944, 9.665, -10.296], [-0.008, 1.922, -10.216], [-3.78, 2.005, -10.198], [0.102, 5.766, -10.167], [-1.955, 9.629, -8.953], [-1.919, 5.786, -8.935], [-5.779, 5.66, -8.848], [-1.887, 2.007, -8.806], [1.953, 5.782, -8.747], [-1.937, 7.708, -7.557], [-5.756, 7.638, -7.49], [-5.778, 3.784, -7.47], [-1.917, 3.919, -7.472], [1.929, 7.741, -7.455], [-0.023, 7.704, -6.141], [-3.845, 3.844, -6.121], [-3.834, 7.683, -6.135], [-7.692, 3.848, -6.106], [0.013, 3.85, -6.122], [0.0, 9.616, -4.76], [-3.846, 5.77, -4.76], [-3.846, 9.616, -4.76], [0.0, 1.923, -4.76], [0.0, 5.77, -4.76], [1.923, 5.77, -3.4], [-1.923, 1.923, -3.4], [-1.923, 5.77, -3.4], [-1.923, 9.616, -3.4], [-5.77, 5.77, -3.4], [1.923, 7.693, -2.04], [-1.923, 3.846, -2.04], [-1.923, 7.693, -2.04], [-5.77, 3.846, -2.04], [-5.77, 7.693, -2.04], [-3.846, 7.693, -0.68], [-7.693, 3.846, -0.68], [0.0, 3.846, -0.68], [0.0, 7.693, -0.68], [-3.846, 3.846, -0.68], [-3.846, 9.616, 0.68], [0.0, 1.923, 0.68], [0.0, 5.77, 0.68], [0.0, 9.616, 0.68], [-3.846, 5.77, 0.68], [-1.923, 5.77, 2.04], [-1.923, 9.616, 2.04], [-5.77, 5.77, 2.04], [1.923, 5.77, 2.04], [-1.923, 1.923, 2.04], [-1.923, 7.693, 3.4], [-5.77, 3.846, 3.4], [-5.77, 7.693, 3.4], [1.923, 7.693, 3.4], [-1.923, 3.846, 3.4], [0.0, 3.846, 4.76], [0.0, 7.693, 4.76], [-3.846, 3.846, 4.76], [-3.846, 7.693, 4.76], [-3.846, 11.539, 4.76], [0.009, 5.761, 6.149], [0.016, 9.622, 6.095], [-3.839, 5.777, 6.143], [-3.944, 9.598, 6.12], [0.061, 1.937, 6.112], [-1.975, 9.6, 7.351], [-1.869, 1.958, 7.419], [-1.922, 5.746, 7.516], [1.874, 5.717, 7.61], [-5.728, 5.819, 7.566], [-1.856, 7.758, 8.777], [1.982, 7.769, 8.787], [-5.786, 3.773, 8.747], [-1.815, 3.813, 8.885], [1.839, 3.817, 9.141], [-3.721, 6.622, 9.687], [-3.912, 3.118, 9.964], [0.116, 8.422, 10.022], [-3.817, 11.469, 10.152], [-3.718, 8.918, 10.418], [-0.135, 3.498, 10.522], [-5.776, 5.652, 10.656], [-2.504, 4.688, 10.974], [-1.648, 7.246, 11.068], [1.79, 4.089, 11.988], [0.153, 1.316, 12.189], [-3.64, 6.477, 12.22], [-4.668, 3.901, 12.256], [-2.142, 2.558, 12.258], [3.042, 6.57, 12.286], [-0.552, 5.362, 12.215], [0.496, 7.82, 12.356], [-2.054, 9.28, 12.439], [-5.525, 5.895, 13.618], [-0.117, 3.355, 13.594], [-1.591, 7.15, 13.695], [-2.656, 4.612, 13.668], [-4.102, 8.422, 13.719], [1.234, 5.852, 13.804], [2.335, 8.413, 13.925], [-6.594, 3.438, 13.91], [-3.983, 2.096, 13.942], [-3.472, 6.493, 15.197], [-0.799, 5.235, 15.202], [1.718, 3.916, 15.327], [-4.611, 4.116, 15.247], [-2.01, 2.797, 15.278], [0.438, 1.524, 15.345], [-2.165, 9.048, 15.291], [0.336, 7.738, 15.263], [3.072, 6.454, 15.376], [-2.701, 4.657, 16.814], [-0.213, 3.431, 16.902], [-5.278, 5.91, 16.899], [-0.166, 9.799, 16.661], [2.285, 8.467, 16.676], [-2.644, 11.069, 16.732], [-1.545, 7.082, 16.779], [1.03, 5.876, 16.797], [-4.018, 8.32, 16.861], [-3.349, 6.469, 18.434], [-0.85, 5.29, 18.434], [1.713, 4.012, 18.354], [-4.617, 3.946, 18.318], [-2.149, 2.654, 18.304], [0.384, 1.396, 18.22], [-2.046, 9.106, 18.231], [0.405, 7.876, 18.247], [3.033, 6.547, 18.164], [-2.743, 4.472, 19.942], [-0.201, 3.251, 19.852], [-5.427, 5.874, 19.76], [-0.213, 9.75, 19.894], [2.394, 8.384, 19.766], [-2.787, 11.018, 19.7], [-1.43, 7.293, 19.899], [1.157, 6.021, 19.773], [-3.987, 8.524, 19.735]]}, "structure_relaxed_in_r2scan": {"lattice_angstrom": [[3.846, 7.693, 0.0], [-7.693, 3.846, 0.0], [-1.628, 1.593, 37.918]], "species": ["Zn", "Zn", "Zn", "Zn", "Zn", "Zn", "Zn", "Zn", "Zn", "Cu", "Cu", "Cu", "Cu", "Cu", "Cu", "Cu", "Cu", "Cu", "Zn", "Zn", "Zn", "Zn", "Zn", "Zn", "Zn", "Zn", "Zn", "Cu", "Si", "Si", "Si", "Si", "Si", "Si", "Si", "Si", "Si", "Si", "Si", "Si", "Si", "Si", "Si", "Si", "Si", "Si", "Si", "Si", "Si", "Si", "Si", "Si", "Si", "Si", "Si", "Si", "Si", "Si", "Si", "Si", "Si", "Si", "Si", "Si", "Si", "Si", "Si", "Si", "Si", "Si", "Si", "Si", "Si", "Si", "Si", "Si", "Si", "Si", "Si", "Si", "Si", "Si", "Si", "Si", "Si", "Si", "Si", "Si", "Si", "Si", "Si", "Si", "Si", "Si", "Si", "Si", "Si", "Si", "Si", "Si", "Si", "Si", "Si", "Si", "Si", "Si", "Si", "Si", "Cu", "Si", "Si", "Si", "Zn", "Cu", "Cu", "Cu", "Cu", "Zn", "Zn", "Zn", "Zn", "Zn", "Zn", "Zn", "Zn", "Zn", "Cu", "Cu", "Cu", "Cu", "Cu", "Cu", "Cu", "Cu", "Cu", "Zn", "Zn", "Zn", "Zn", "Zn", "Zn", "Zn", "Zn", "Zn", "Cu", "Cu", "Cu", "Cu", "Cu", "Cu", "Cu", "Cu", "Cu", "Zn", "Zn", "Zn", "Zn", "Zn", "Zn", "Zn", "Zn", "Zn", "Cu", "Cu", "Cu", "Cu", "Cu", "Cu", "Cu", "Cu", "Cu"], "cartesian_positions_angstrom": [[-1.802, 4.944, -16.743], [-4.321, 6.331, -16.696], [2.148, 6.283, -16.589], [0.872, 3.682, -16.655], [-3.202, 2.437, -16.647], [-0.416, 0.948, -16.579], [-0.574, 7.594, -16.594], [-3.004, 8.76, -16.599], [-5.662, 3.577, -16.598], [-1.116, 3.003, -15.347], [1.354, 8.246, -15.231], [-3.751, 4.408, -15.223], [0.097, 5.589, -15.216], [-6.175, 5.601, -15.152], [-4.967, 8.225, -15.095], [-3.602, 10.533, -14.969], [-2.41, 6.765, -15.102], [-1.162, 9.471, -14.883], [-0.45, 1.082, -13.75], [0.644, 3.652, -13.747], [-2.764, 2.469, -13.71], [1.952, 6.353, -13.698], [-0.518, 7.346, -13.589], [-4.351, 6.248, -13.57], [-1.809, 4.862, -13.591], [-5.675, 3.846, -13.43], [-3.062, 8.579, -13.413], [-0.864, 9.441, -12.369], [-3.744, 3.905, -11.811], [3.06, 7.778, -11.521], [-4.553, 7.683, -11.452], [0.612, 7.66, -11.412], [0.69, 3.851, -11.399], [-3.878, 5.734, -10.263], [-3.95, 9.678, -10.29], [-0.008, 1.935, -10.204], [-3.799, 2.002, -10.189], [0.09, 5.754, -10.149], [-1.964, 9.624, -8.938], [-1.924, 5.778, -8.915], [-5.776, 5.662, -8.844], [-1.894, 2.012, -8.812], [1.95, 5.775, -8.745], [-1.937, 7.702, -7.548], [-5.754, 7.636, -7.489], [-5.779, 3.786, -7.469], [-1.927, 3.91, -7.466], [1.929, 7.739, -7.467], [-0.018, 7.704, -6.142], [-3.85, 3.844, -6.115], [-3.835, 7.682, -6.133], [-7.695, 3.849, -6.108], [0.01, 3.848, -6.123], [0.0, 9.616, -4.76], [-3.846, 5.77, -4.76], [-3.846, 9.616, -4.76], [0.0, 1.923, -4.76], [0.0, 5.77, -4.76], [1.923, 5.77, -3.4], [-1.923, 1.923, -3.4], [-1.923, 5.77, -3.4], [-1.923, 9.616, -3.4], [-5.77, 5.77, -3.4], [1.923, 7.693, -2.04], [-1.923, 3.846, -2.04], [-1.923, 7.693, -2.04], [-5.77, 3.846, -2.04], [-5.77, 7.693, -2.04], [-3.846, 7.693, -0.68], [-7.693, 3.846, -0.68], [0.0, 3.846, -0.68], [0.0, 7.693, -0.68], [-3.846, 3.846, -0.68], [-3.846, 9.616, 0.68], [0.0, 1.923, 0.68], [0.0, 5.77, 0.68], [0.0, 9.616, 0.68], [-3.846, 5.77, 0.68], [-1.923, 5.77, 2.04], [-1.923, 9.616, 2.04], [-5.77, 5.77, 2.04], [1.923, 5.77, 2.04], [-1.923, 1.923, 2.04], [-1.923, 7.693, 3.4], [-5.77, 3.846, 3.4], [-5.77, 7.693, 3.4], [1.923, 7.693, 3.4], [-1.923, 3.846, 3.4], [0.0, 3.846, 4.76], [0.0, 7.693, 4.76], [-3.846, 3.846, 4.76], [-3.846, 7.693, 4.76], [-3.846, 11.539, 4.76], [0.014, 5.761, 6.138], [0.015, 9.622, 6.099], [-3.836, 5.772, 6.143], [-3.938, 9.594, 6.12], [0.053, 1.934, 6.112], [-1.973, 9.598, 7.359], [-1.874, 1.962, 7.431], [-1.905, 5.748, 7.503], [1.878, 5.703, 7.604], [-5.74, 5.806, 7.556], [-1.841, 7.755, 8.777], [1.979, 7.754, 8.779], [-5.803, 3.765, 8.755], [-1.806, 3.827, 8.887], [1.827, 3.796, 9.121], [-3.704, 6.651, 9.732], [-3.922, 3.116, 9.963], [0.134, 8.426, 10.022], [-3.833, 11.486, 10.153], [-3.727, 8.925, 10.451], [-0.144, 3.489, 10.537], [-5.732, 5.741, 10.752], [-2.507, 4.685, 10.968], [-1.642, 7.254, 11.066], [1.797, 4.123, 12.004], [0.149, 1.314, 12.192], [-3.61, 6.47, 12.26], [-4.635, 3.91, 12.282], [-2.15, 2.559, 12.25], [3.044, 6.579, 12.298], [-0.571, 5.368, 12.214], [0.453, 7.854, 12.384], [-2.034, 9.264, 12.466], [-5.54, 5.902, 13.614], [-0.118, 3.362, 13.57], [-1.586, 7.139, 13.729], [-2.623, 4.6, 13.701], [-4.102, 8.428, 13.716], [1.212, 5.862, 13.793], [2.323, 8.424, 13.906], [-6.584, 3.455, 13.887], [-3.961, 2.104, 13.963], [-3.486, 6.508, 15.18], [-0.779, 5.223, 15.224], [1.714, 3.934, 15.314], [-4.616, 4.116, 15.233], [-1.994, 2.786, 15.303], [0.418, 1.523, 15.325], [-2.173, 9.064, 15.27], [0.358, 7.739, 15.261], [3.065, 6.471, 15.345], [-2.727, 4.682, 16.787], [-0.198, 3.412, 16.912], [-5.286, 5.906, 16.847], [-0.189, 9.797, 16.645], [2.299, 8.462, 16.695], [-2.665, 11.066, 16.719], [-1.54, 7.106, 16.749], [1.055, 5.891, 16.79], [-4.012, 8.347, 16.841], [-3.356, 6.485, 18.402], [-0.864, 5.288, 18.384], [1.729, 4.015, 18.329], [-4.628, 3.957, 18.313], [-2.165, 2.674, 18.284], [0.407, 1.4, 18.214], [-2.055, 9.11, 18.235], [0.397, 7.896, 18.233], [3.035, 6.535, 18.173], [-2.742, 4.496, 19.911], [-0.195, 3.272, 19.822], [-5.417, 5.91, 19.745], [-0.216, 9.763, 19.88], [2.392, 8.396, 19.726], [-2.795, 11.025, 19.692], [-1.418, 7.277, 19.873], [1.117, 6.017, 19.741], [-4.005, 8.508, 19.742]]}}, {"contact_face": "(110)", "contact_strains_percent": [-1.2, -6.8], "area_angstrom2": 44.4, "formula": "Cu30Si48Zn28", "electron_barrier_eV": 0.36, "hole_barrier_eV": 0.76, "interface_energy_J_per_m2": 0.89, "k_mesh": [6, 4, 1], "largest_force_eV_per_angstrom": 0.03, "relaxation_settled": true, "thickest_mixed_layer_angstrom": 0.0, "contact_atoms": 58, "contact_atoms_over_3.6_angstrom_from_the_semiconductors": 40, "structure_from_the_learned_potential": {"lattice_angstrom": [[3.846, 3.846, 0.0], [-7.693, 3.846, 0.0], [-2.857, 0.924, 37.411]], "species": ["Zn", "Zn", "Cu", "Zn", "Zn", "Cu", "Cu", "Cu", "Cu", "Cu", "Zn", "Zn", "Zn", "Cu", "Zn", "Cu", "Si", "Cu", "Si", "Si", "Si", "Si", "Si", "Si", "Si", "Si", "Si", "Si", "Si", "Si", "Si", "Si", "Si", "Si", "Si", "Si", "Si", "Si", "Si", "Si", "Si", "Si", "Si", "Si", "Si", "Si", "Si", "Si", "Si", "Si", "Si", "Si", "Si", "Si", "Si", "Si", "Si", "Si", "Si", "Si", "Si", "Si", "Si", "Si", "Cu", "Si", "Cu", "Zn", "Cu", "Zn", "Zn", "Zn", "Cu", "Cu", "Cu", "Cu", "Zn", "Zn", "Cu", "Cu", "Zn", "Zn", "Cu", "Zn", "Cu", "Zn", "Cu", "Zn", "Cu", "Zn", "Cu", "Zn", "Cu", "Zn", "Cu", "Zn", "Cu", "Zn", "Cu", "Zn", "Cu", "Zn", "Cu", "Zn", "Cu", "Zn"], "cartesian_positions_angstrom": [[-3.848, 5.777, -14.784], [-5.77, 3.857, -14.784], [-0.451, 0.477, -14.368], [1.004, 4.856, -13.961], [-1.005, 2.86, -13.965], [-3.397, 3.387, -14.361], [1.433, 2.418, -14.277], [-1.432, 5.298, -14.275], [-2.902, 6.728, -12.598], [-4.794, 4.829, -12.584], [0.464, 1.407, -12.156], [2.431, 3.423, -12.147], [-4.322, 2.461, -12.136], [0.001, 3.856, -11.956], [-2.434, 4.288, -12.141], [-1.926, 1.934, -11.44], [-3.841, 5.789, -10.484], [-5.808, 3.853, -10.478], [-0.005, 2.592, -9.981], [0.016, 5.1, -9.975], [-2.002, 5.712, -8.916], [2.014, 1.988, -8.915], [-1.918, 1.926, -8.773], [-5.765, 3.848, -7.576], [-2.0, 3.856, -7.443], [2.004, 3.844, -7.44], [-3.898, 3.846, -6.111], [3.904, 3.847, -6.112], [0.001, 3.847, -6.145], [-3.846, 5.77, -4.76], [0.0, 1.923, -4.76], [0.0, 5.77, -4.76], [-1.923, 1.923, -3.4], [-1.923, 5.77, -3.4], [1.923, 1.923, -3.4], [-1.923, 3.846, -2.04], [-5.77, 3.846, -2.04], [1.923, 3.846, -2.04], [3.846, 3.846, -0.68], [0.0, 3.846, -0.68], [-3.846, 3.846, -0.68], [0.0, 1.923, 0.68], [0.0, 5.77, 0.68], [-3.846, 5.77, 0.68], [-1.923, 5.77, 2.04], [1.923, 1.923, 2.04], [-1.923, 1.923, 2.04], [-5.77, 3.846, 3.4], [1.923, 3.846, 3.4], [-1.923, 3.846, 3.4], [0.0, 3.846, 4.76], [-3.846, 3.846, 4.76], [0.0, 0.0, 4.76], [-0.058, 5.768, 6.111], [-3.792, 5.77, 6.111], [0.0, 1.922, 6.145], [-2.004, 1.925, 7.436], [-5.69, 5.758, 7.44], [-1.924, 5.767, 7.576], [1.919, 3.842, 8.768], [-2.013, 3.779, 8.908], [-5.688, 3.903, 8.916], [-0.015, 0.666, 9.969], [0.009, 3.184, 9.979], [-1.824, 5.747, 10.475], [-3.845, 3.809, 10.48], [1.946, 3.829, 11.446], [-5.235, 5.316, 12.137], [0.027, 1.908, 11.945], [-3.348, 7.145, 12.125], [-2.41, 2.336, 12.161], [-0.446, 4.35, 12.165], [-2.879, 4.776, 12.574], [-4.772, 2.877, 12.603], [-6.235, 4.309, 14.271], [-1.408, 3.342, 14.289], [1.031, 2.9, 13.951], [-0.979, 0.905, 13.951], [-4.269, 6.218, 14.357], [0.476, 5.279, 14.376], [-1.9, 5.748, 14.78], [-3.821, 3.828, 14.781], [-2.873, 4.794, 17.021], [-2.373, 2.395, 16.512], [1.953, 3.824, 16.068], [-5.269, 5.253, 16.5], [-4.766, 2.855, 17.024], [-0.47, 4.3, 16.526], [0.026, 1.902, 16.046], [-3.322, 7.198, 16.516], [-4.308, 6.23, 18.7], [-3.816, 3.826, 19.164], [0.508, 5.265, 18.71], [0.986, 2.858, 18.24], [-6.214, 4.3, 18.708], [-1.899, 5.742, 19.157], [-1.415, 3.341, 18.71], [-0.932, 0.94, 18.246], [1.937, 3.829, 20.38], [-5.255, 5.28, 20.907], [-4.781, 2.86, 21.33], [-0.457, 4.287, 20.906], [0.043, 1.889, 20.381], [-3.356, 7.181, 20.889], [-2.854, 4.783, 21.354], [-2.359, 2.384, 20.893]]}, "structure_relaxed_in_r2scan": {"lattice_angstrom": [[3.846, 3.846, 0.0], [-7.693, 3.846, 0.0], [-2.837, 0.898, 37.418]], "species": ["Zn", "Zn", "Cu", "Zn", "Zn", "Cu", "Cu", "Cu", "Cu", "Cu", "Zn", "Zn", "Zn", "Cu", "Zn", "Cu", "Si", "Cu", "Si", "Si", "Si", "Si", "Si", "Si", "Si", "Si", "Si", "Si", "Si", "Si", "Si", "Si", "Si", "Si", "Si", "Si", "Si", "Si", "Si", "Si", "Si", "Si", "Si", "Si", "Si", "Si", "Si", "Si", "Si", "Si", "Si", "Si", "Si", "Si", "Si", "Si", "Si", "Si", "Si", "Si", "Si", "Si", "Si", "Si", "Cu", "Si", "Cu", "Zn", "Cu", "Zn", "Zn", "Zn", "Cu", "Cu", "Cu", "Cu", "Zn", "Zn", "Cu", "Cu", "Zn", "Zn", "Cu", "Zn", "Cu", "Zn", "Cu", "Zn", "Cu", "Zn", "Cu", "Zn", "Cu", "Zn", "Cu", "Zn", "Cu", "Zn", "Cu", "Zn", "Cu", "Zn", "Cu", "Zn", "Cu", "Zn"], "cartesian_positions_angstrom": [[-3.851, 5.786, -14.78], [-5.776, 3.865, -14.803], [-0.447, 0.488, -14.371], [1.007, 4.85, -13.947], [-1.0, 2.876, -13.966], [-3.411, 3.383, -14.367], [1.434, 2.419, -14.307], [-1.431, 5.314, -14.3], [-2.897, 6.739, -12.582], [-4.796, 4.81, -12.599], [0.474, 1.43, -12.169], [2.432, 3.407, -12.172], [-4.322, 2.439, -12.148], [-0.0, 3.855, -11.924], [-2.424, 4.291, -12.185], [-1.92, 1.924, -11.435], [-3.86, 5.754, -10.494], [-5.76, 3.864, -10.468], [0.002, 2.601, -9.959], [0.009, 5.1, -9.953], [-2.019, 5.715, -8.919], [2.018, 1.986, -8.903], [-1.916, 1.924, -8.769], [-5.773, 3.847, -7.561], [-2.002, 3.857, -7.44], [2.004, 3.843, -7.433], [-3.899, 3.844, -6.108], [3.9, 3.847, -6.103], [-0.001, 3.847, -6.148], [-3.846, 5.77, -4.76], [0.0, 1.923, -4.76], [0.0, 5.77, -4.76], [-1.923, 1.923, -3.4], [-1.923, 5.77, -3.4], [1.923, 1.923, -3.4], [-1.923, 3.846, -2.04], [-5.77, 3.846, -2.04], [1.923, 3.846, -2.04], [3.846, 3.846, -0.68], [0.0, 3.846, -0.68], [-3.846, 3.846, -0.68], [0.0, 1.923, 0.68], [0.0, 5.77, 0.68], [-3.846, 5.77, 0.68], [-1.923, 5.77, 2.04], [1.923, 1.923, 2.04], [-1.923, 1.923, 2.04], [-5.77, 3.846, 3.4], [1.923, 3.846, 3.4], [-1.923, 3.846, 3.4], [0.0, 3.846, 4.76], [-3.846, 3.846, 4.76], [0.0, 0.0, 4.76], [-0.053, 5.769, 6.102], [-3.791, 5.772, 6.106], [0.003, 1.922, 6.147], [-2.002, 1.926, 7.431], [-5.687, 5.759, 7.44], [-1.918, 5.77, 7.561], [1.92, 3.845, 8.768], [-2.014, 3.783, 8.9], [-5.67, 3.9, 8.919], [-0.004, 0.672, 9.95], [0.003, 3.171, 9.959], [-1.884, 5.745, 10.467], [-3.826, 3.851, 10.492], [1.938, 3.84, 11.436], [-5.248, 5.32, 12.177], [0.021, 1.911, 11.922], [-3.351, 7.172, 12.14], [-2.412, 2.359, 12.172], [-0.455, 4.335, 12.173], [-2.879, 4.802, 12.591], [-4.777, 2.873, 12.586], [-6.244, 4.3, 14.294], [-1.416, 3.348, 14.308], [1.02, 2.892, 13.96], [-0.987, 0.918, 13.944], [-4.264, 6.231, 14.362], [0.466, 5.281, 14.371], [-1.9, 5.749, 14.799], [-3.824, 3.83, 14.777], [-2.875, 4.776, 17.02], [-2.373, 2.384, 16.513], [1.956, 3.826, 16.063], [-5.265, 5.262, 16.492], [-4.762, 2.866, 17.005], [-0.465, 4.3, 16.534], [0.022, 1.89, 16.071], [-3.327, 7.184, 16.545], [-4.314, 6.211, 18.719], [-3.814, 3.814, 19.175], [0.51, 5.261, 18.71], [0.989, 2.863, 18.238], [-6.204, 4.312, 18.69], [-1.894, 5.746, 19.143], [-1.413, 3.339, 18.71], [-0.932, 0.932, 18.27], [1.938, 3.809, 20.408], [-5.252, 5.259, 20.919], [-4.78, 2.848, 21.351], [-0.45, 4.29, 20.906], [0.05, 1.9, 20.394], [-3.343, 7.184, 20.865], [-2.845, 4.785, 21.342], [-2.359, 2.374, 20.885]]}}], "notes_on_the_results": {"notes": ["the search could add or remove atoms at the chemical potentials given, as if from a reservoir, and the interface energy includes what that gained; had the two crystals been their only source, with pure elements left over, the same cells would give 1.02 J/m², or less if those elements reacted in turn"]}, "run_times": ["structure search with the learned potential PET-MAD, 6 runs (106 to 208 atoms): 627 to 1,059 s each on 16 vCPUs (AMD EPYC, Intel Xeon).", "r²SCAN relaxation in our DFT code, 4 runs (106 to 175 atoms): 124 to 251 s each on 16 vCPUs (AMD EPYC, Intel Xeon).", "r²SCAN single point in our DFT code (142 atoms): 748 s on 16 vCPUs (AMD EPYC).", "r²SCAN single point in our DFT code, 3 runs (106 to 175 atoms): 331 to 376 s each on 16 vCPUs (AMD EPYC, Intel Xeon)."]}